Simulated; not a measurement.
{"formula": "Sc3Rh2Al", "space_group": "P4/mmm", "property": "relaxed structure and formation energy", "method": {"name": "r²SCAN", "program": "dft", "known_error": "On alloys and other crystals with few anions or none in our tests, it missed measured formation enthalpies by 0.05 eV per atom and volumes by 1.5% on average. Its competing phases and elements may have used any of our builds. Put on one zero, their energies agreed within 0.13 meV per atom in nine of ten, but about one magnetic run in fifty ended in another state."}, "notes": ["A learned potential took the relaxation's first steps, and DFT finished it. No distortion of lower symmetry was looked for, except any that an order of spins or orbitals brings, so the crystal may be unstable against one.", "The hull is built from a list of measured and predicted phases of these elements, in the same method. Most of those were relaxed by a learned potential and then loosely by DFT, which in a few left the potential's cell as it was.", "In our tests the cohesive energies of 22 transition metals missed by 0.4 eV per atom on average, and a compound carries its elements' errors in proportion.", "The states at the Fermi level are averaged over about 0.1 eV.", "A label such as Sc1 counts that element's sites, in the structure's order.", "The formation energy is relative to hcp Sc (ferromagnetic in r²SCAN, unlike the real metal; the moments lower that metal by about 40 meV per Sc atom), fcc Rh and fcc Al.", "Our list of phases has no other structure of this formula, so none was compared."], "values": {"formation_energy_eV_per_atom": -0.867, "energy_above_hull_meV_per_atom": 20, "cohesive_energy_eV_per_atom": 5.29, "band_gap_eV": 0.0, "states_at_fermi_level_per_eV_per_atom": 0.44, "unenhanced_sommerfeld_coefficient_mJ_per_K2_per_mol_of_atoms": 1.04, "density_g_per_cm3": 5.82, "volume_Å3_per_atom": 17.48, "magnetic_order": "none", "dimensions_of_bonding": 3, "is_polar": false, "nearest_neighbours_Å": {"Sc–Rh": 2.77, "Sc–Al": 2.92}, "neighbours": {"Sc1": "8 Rh at 2.81 Å and 6 Sc (2 at 3.14 and 4 at 3.26 Å)", "Sc2": "4 Rh at 2.77 Å, 4 Al at 2.92 Å and 6 Sc (1 at 3.14, 4 at 3.26 and 1 at 3.57 Å)", "Rh": "8 Sc (4 at 2.77 and 4 at 2.81 Å), 5 Rh (1 at 3.23 and 4 at 3.26 Å) and 1 Al at 3.32 Å", "Al": "8 Sc at 2.92 Å, 4 Al at 3.26 Å and 2 Rh at 3.32 Å"}, "lowest_mixture_of_other_formulas": [{"formula": "ScRh", "space_group": "Pm-3m", "share_of_atoms": 0.4, "formation_energy_eV_per_atom": -1.075, "structure_is_from": "the Materials Project"}, {"formula": "Sc4RhAl", "space_group": "F-43m", "share_of_atoms": 0.3, "formation_energy_eV_per_atom": -0.567, "structure_is_from": "Alexandria"}, {"formula": "Sc6Rh5Al7", "space_group": "P6_3/mcm", "share_of_atoms": 0.3, "formation_energy_eV_per_atom": -0.96, "structure_is_by_analogy": true}], "energy_above_that_mixture_meV_per_atom": 20}, "structure": {"cell": {"a": 3.261, "c": 9.862}, "sites": [["Sc", "1a", 0, 0, 0], ["Sc", "2g", 0, 0, 0.3188], ["Rh", "2h", 0.5, 0.5, 0.1637], ["Al", "1d", 0.5, 0.5, 0.5]], "relaxed_in": "r²SCAN", "before_relaxation": {"source": "a calculated one from the Alexandria database", "space_group": "P4/mmm", "cell": {"a": 3.281, "c": 9.881}, "sites": [["Sc", "1a", 0, 0, 0], ["Sc", "2g", 0, 0, 0.3188], ["Rh", "2h", 0.5, 0.5, 0.1644], ["Al", "1d", 0.5, 0.5, 0.5]]}}, "notes_on_the_results": {"notes": ["The relaxed crystal is itself among the listed phases, one from Alexandria.", "No lower state came from starting with parallel or opposed spins."]}, "run_times": {"relaxation_and_ground_state": ["The learned potential PET-MAD, first guess at the structure, which DFT may not use (6 atoms): 16 s on 4 vCPUs (AMD EPYC).", "r²SCAN single point, 12 runs: from 6 s (6 atoms, 324 k-points, light settings) to 20 s (12 atoms, 162 k-points, spin-polarised, light settings) on 4 vCPUs (AMD EPYC), summing to 2.1 min.", "r²SCAN single point (12 atoms, 200 k-points, spin-polarised, light settings): 13 s on 16 vCPUs (AMD EPYC).", "r²SCAN relaxation (6 atoms, 384 k-points, 4 steps): 14 s on 4 vCPUs (AMD EPYC).", "r²SCAN single point with band energies (6 atoms, 432 k-points, bands at 205 k-points): 15 s on 4 vCPUs (AMD EPYC).", "Together these used 15 vCPU-minutes."]}}